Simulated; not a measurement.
{"material": "amorphous SiO₂/largely crystalline HfO₂ with an oxide layer of 75% Lu and 25% Sn", "family": "dipole layers between amorphous silica and largely crystalline hafnia", "design": {"dopant": "Sn", "codopant": "Lu", "share": 75}, "added_cations_1e14_per_cm2": {"Lu": 5.44, "Sn": 1.81}, "method": "Learned potentials made this structure. NEP89 quenched the two films, and PET-MAD relaxed them, and then, with every mass set to 25 u, melted the middle of the stack at 5000 K, held it at 3200 K for 4.5 ps, cooled it to 1400 K in 9 ps and then to 100 K, and relaxed it. r²SCAN at 500 eV (PAW, Γ point, dipole correction) then relaxed it for up to 12 steps, towards 0.12 eV/Å. Atoms tagged 0 stayed where the potentials put them, and those tagged 2 moved as one body. The undoped stacks' and crystalline oxides' values were calculated beforehand in the DFT code, with the same PAW files. A threshold shift is the vacuum step of a blank, which is the same stack with a layer of HfO₂, less this stack's.", "check_against_measurements": "This method missed its check: for six elements, differences between mean shifts were 0.32 V off, where 0.25 was allowed and predicting no change gives 0.44. That supports a large change's direction, and not its size. The other quantities are unchecked. No measured shift was compared for Lu. No measured shift was compared for Sn.", "limits": "There is no silicon channel, gate metal or fixed charge, and the layer was put at the interface by hand. The potentials have no explicit long-range electrostatics. PET-MAD's energies favour large dipoles more than r²SCAN's do, so it probably exaggerates differences between layers. The slab's free faces can set its gap. The melt's height is fixed by an assumed volume for each oxide, which the added thickness mostly repeats.", "note": "This is one small glass. Its step scatters from glass to glass by 0.6 to 1.2 V, depending on the layer, so only the mean of many is a prediction. A state's shares are as the DFT code divides it among the atoms, and another division would give other shares.", "zero_of_the_shifts": "The blank only adds HfO₂ to HfO₂, which should shift nothing, yet its vacuum step lies 0.26 ± 0.05 V from that of the stack with no layer, for an unknown cause. So the zero of these shifts is unsure by about that much, and those from the blank were mostly more negative than the measured ones.", "threshold_shift_of_all_cells_V": {"mean": -0.332, "standard_error": 0.072, "cells": 120, "mean_from_the_stack_with_no_layer": -0.061}, "r2SCAN": {"vacuum_step_hafnia_less_silica_eV": -0.576, "slab_gap_eV": 3.06, "highest_filled_state_shares": {"O": 0.89, "Si": 0.0, "Hf": 0.03, "Lu": 0.07, "Sn": 0.01}, "lowest_empty_state_shares": {"O": 0.51, "Si": 0.0, "Hf": 0.23, "Lu": 0.01, "Sn": 0.24}, "threshold_shift_V": -0.807, "largest_force_left_eV_per_angstrom": 1.73, "dopants": {"Lu": {"effective_coordination_number": 5.4, "oxygen_bond_angstrom": 2.22, "share_of_its_oxygens_on_Si": 0.36, "share_of_its_oxygens_on_Hf": 0.75}, "Sn": {"effective_coordination_number": 5.64, "oxygen_bond_angstrom": 2.1, "share_of_its_oxygens_on_Si": 0.08, "share_of_its_oxygens_on_Hf": 0.75}}, "Si_O_Si_bridges": 42, "oxygens_on_one_Si": 12, "O_O_bonds": 0}, "structure_from_the_learned_potentials": {"cell_angstrom": [10.5, 10.5, 29.0], "elements": "O O O O O O O O Si O Si O O O Si O Si O O Si O Si O O Si Si Si O O O Si O O O Si O Si O O O Si O O O O O O O O Si Si Si Si O Si O O O O Si O O Si O Si O Si O O O Si Si Hf O O Hf Hf O O O O Hf O O O O O Hf O Hf O O O O Hf O O Hf O Hf O Hf O O O O O O Hf O O O O Hf Hf Hf O Hf O O Hf O O O Hf O Hf O O O Hf Hf O O Hf O Hf O O O Hf O Hf O Lu O Lu Lu O O O O O Sn O O Lu O Lu O Lu O Sn O O", "tags": "001010101101101100101000000111100101010101101000101000101111001110101011212122221212212111121121211212122211222212112122112122122122112111121211111111111111111111111", "positions_angstrom": [[5.346, 7.885, 5.451], [6.791, 5.822, 5.852], [6.229, 0.776, 10.27], [0.037, 2.566, 6.667], [6.157, 4.558, 12.432], [3.437, 4.273, 8.086], [8.735, 5.257, 12.114], [1.665, 0.792, 5.699], [3.937, 8.692, 11.444], [6.029, 0.678, 13.656], [1.586, 2.216, 6.461], [7.3, 5.026, 9.952], [0.41, 9.208, 10.266], [2.336, 8.826, 7.197], [7.193, 10.315, 9.35], [1.924, 3.309, 10.082], [7.77, 0.373, 6.3], [4.191, 5.452, 5.828], [6.893, 6.994, 11.864], [1.474, 7.513, 7.674], [4.589, 2.059, 12.102], [8.383, 5.905, 6.121], [7.542, 0.557, 7.895], [5.347, 9.317, 7.648], [9.937, 8.491, 5.911], [5.214, 8.133, 8.762], [2.143, 9.734, 5.836], [0.322, 3.886, 11.884], [4.882, 8.269, 12.71], [4.289, 7.924, 10.032], [10.078, 0.012, 10.766], [5.153, 6.782, 7.847], [8.458, 3.424, 7.987], [1.587, 1.706, 12.38], [2.932, 2.97, 8.901], [3.986, 10.271, 11.075], [5.375, 6.476, 6.25], [7.234, 8.763, 13.946], [8.534, 5.994, 7.746], [2.407, 8.226, 11.663], [9.028, 3.075, 6.489], [4.781, 2.743, 14.727], [9.883, 4.93, 9.704], [8.937, 9.77, 6.001], [0.361, 6.652, 11.413], [9.098, 7.178, 5.374], [3.725, 9.862, 5.395], [1.899, 6.135, 6.894], [8.517, 10.308, 10.307], [8.52, 4.809, 8.857], [6.306, 7.608, 13.26], [2.922, 4.879, 6.655], [5.168, 9.394, 6.019], [10.449, 7.977, 7.366], [7.931, 2.356, 16.719], [0.84, 8.941, 5.132], [6.658, 8.754, 9.429], [0.055, 1.498, 10.303], [9.961, 10.432, 12.364], [0.998, 2.555, 11.205], [6.382, 10.398, 5.586], [2.355, 1.893, 7.848], [1.191, 7.833, 10.668], [4.165, 2.122, 9.547], [4.645, 1.49, 13.649], [8.192, 1.866, 5.792], [4.72, 1.201, 10.745], [2.261, 3.598, 5.863], [1.687, 7.236, 9.239], [8.988, 4.465, 5.637], [10.126, 5.205, 11.294], [7.211, 5.409, 11.568], [3.975, 2.386, 23.443], [9.447, 0.625, 19.673], [2.686, 4.139, 23.813], [5.282, 4.628, 14.289], [1.31, 4.138, 22.343], [0.187, 9.388, 22.046], [7.967, 5.881, 21.852], [7.962, 9.383, 21.852], [6.771, 4.183, 20.178], [3.972, 9.386, 23.443], [7.268, 0.88, 16.485], [5.44, 5.887, 22.045], [5.126, 7.636, 23.864], [9.133, 0.002, 14.765], [2.713, 9.386, 21.86], [5.418, 4.214, 18.482], [4.254, 2.419, 18.224], [8.094, 9.421, 15.994], [4.521, 9.635, 19.023], [7.931, 7.635, 23.804], [1.667, 9.421, 17.979], [9.22, 7.521, 19.358], [1.309, 7.639, 22.345], [6.799, 7.714, 20.195], [2.681, 0.636, 23.814], [2.722, 9.22, 19.79], [1.528, 7.646, 20.285], [3.977, 5.886, 23.441], [8.699, 7.541, 16.082], [6.561, 4.138, 22.338], [1.097, 0.971, 16.1], [10.372, 7.639, 23.868], [5.128, 4.137, 23.865], [2.683, 7.639, 23.816], [3.948, 0.239, 16.662], [4.045, 4.174, 20.03], [9.22, 9.386, 23.435], [2.717, 5.89, 21.859], [0.19, 2.388, 22.047], [5.436, 9.388, 22.048], [9.319, 4.148, 19.61], [9.222, 2.387, 23.436], [3.092, 5.858, 16.339], [8.19, 9.343, 19.549], [5.123, 0.637, 23.867], [2.808, 2.534, 19.77], [7.93, 0.639, 23.8], [10.37, 0.637, 23.864], [0.416, 4.185, 18.121], [9.586, 5.351, 17.21], [7.933, 4.14, 23.813], [6.876, 0.683, 20.022], [6.553, 0.638, 22.335], [7.964, 2.395, 21.852], [5.344, 7.736, 18.538], [0.193, 5.889, 22.052], [10.375, 4.136, 23.866], [9.444, 9.597, 17.595], [1.307, 0.638, 22.343], [9.222, 5.885, 23.438], [9.357, 2.249, 17.593], [1.508, 4.087, 20.164], [6.556, 7.638, 22.334], [6.81, 5.973, 18.197], [2.764, 5.904, 19.813], [6.882, 9.147, 17.935], [1.937, 0.613, 20.154], [2.715, 2.384, 21.861], [0.375, 0.588, 17.93], [5.438, 2.388, 22.047], [8.26, 2.308, 19.723], [1.344, 5.922, 18.393], [5.59, 0.632, 17.961], [1.414, 2.328, 18.322], [7.686, 5.635, 16.183], [0.987, 0.38, 13.934], [1.971, 9.165, 14.443], [3.222, 0.988, 14.226], [2.061, 4.141, 16.605], [6.968, 2.743, 18.08], [3.583, 5.496, 14.46], [8.117, 5.858, 19.773], [7.896, 3.512, 15.64], [6.344, 6.448, 14.427], [2.987, 2.106, 16.111], [4.008, 7.51, 20.019], [10.438, 7.42, 17.448], [5.462, 4.707, 16.376], [7.897, 0.021, 13.035], [4.109, 5.826, 18.202], [2.854, 9.124, 16.14], [4.337, 7.851, 16.722], [1.753, 7.294, 16.257]]}, "structure_after_r2SCAN": {"cell_angstrom": [10.5, 10.5, 29.0], "elements": "O O O O O O O O Si O Si O O O Si O Si O O Si O Si O O Si Si Si O O O Si O O O Si O Si O O O Si O O O O O O O O Si Si Si Si O Si O O O O Si O O Si O Si O Si O O O Si Si Hf O O Hf Hf O O O O Hf O O O O O Hf O Hf O O O O Hf O O Hf O Hf O Hf O O O O O O Hf O O O O Hf Hf Hf O Hf O O Hf O O O Hf O Hf O O O Hf Hf O O Hf O Hf O O O Hf O Hf O Lu O Lu Lu O O O O O Sn O O Lu O Lu O Lu O Sn O O", "tags": "001010101101101100101000000111100101010101101000101000101111001110101011212122221212212111121121211212122211222212112122112122122122112111121211111111111111111111111", "positions_angstrom": [[5.346, 7.885, 5.451], [6.791, 5.822, 5.852], [6.248, 0.716, 10.328], [0.037, 2.566, 6.667], [6.123, 4.44, 12.326], [3.437, 4.273, 8.086], [8.599, 5.321, 12.07], [1.665, 0.792, 5.699], [3.824, 8.719, 11.298], [6.035, 0.579, 14.027], [1.586, 2.216, 6.461], [7.255, 4.896, 9.88], [0.457, 9.33, 10.091], [2.336, 8.826, 7.197], [7.202, 10.307, 9.322], [2.005, 3.372, 10.12], [7.77, 0.373, 6.3], [4.191, 5.452, 5.828], [6.654, 6.899, 11.547], [1.474, 7.513, 7.674], [4.671, 1.757, 12.138], [8.383, 5.905, 6.121], [7.542, 0.557, 7.895], [5.347, 9.317, 7.648], [9.937, 8.491, 5.911], [5.214, 8.133, 8.762], [2.143, 9.734, 5.836], [0.346, 4.089, 11.88], [4.829, 8.423, 12.529], [4.21, 7.876, 9.95], [10.14, 0.106, 10.669], [5.153, 6.782, 7.847], [8.458, 3.424, 7.987], [1.666, 2.005, 12.548], [2.932, 2.97, 8.901], [3.825, 10.25, 10.747], [5.375, 6.476, 6.25], [7.36, 8.894, 13.232], [8.534, 5.994, 7.746], [2.314, 8.265, 11.643], [9.028, 3.075, 6.489], [4.487, 2.865, 14.477], [9.862, 4.982, 9.715], [8.937, 9.77, 6.001], [0.134, 6.865, 11.377], [9.098, 7.178, 5.374], [3.725, 9.862, 5.395], [1.899, 6.135, 6.894], [8.562, 10.432, 10.22], [8.52, 4.809, 8.857], [6.301, 7.741, 12.887], [2.922, 4.879, 6.655], [5.168, 9.394, 6.019], [10.449, 7.977, 7.366], [7.655, 3.136, 16.459], [0.84, 8.941, 5.132], [6.651, 8.763, 9.447], [0.174, 1.615, 10.393], [9.947, 10.419, 12.24], [1.06, 2.74, 11.287], [6.382, 10.398, 5.586], [2.355, 1.893, 7.848], [1.109, 7.916, 10.609], [4.211, 2.167, 9.528], [4.616, 1.324, 13.721], [8.192, 1.866, 5.792], [4.685, 1.135, 10.665], [2.261, 3.598, 5.863], [1.636, 7.223, 9.242], [8.988, 4.465, 5.637], [10.016, 5.352, 11.294], [7.101, 5.354, 11.456], [3.96, 3.199, 23.132], [9.346, 1.462, 19.282], [2.671, 4.952, 23.502], [5.492, 4.661, 14.242], [1.295, 4.951, 22.033], [0.172, 10.201, 21.736], [7.952, 6.694, 21.542], [7.947, 10.196, 21.541], [6.74, 4.982, 19.925], [3.957, 10.199, 23.133], [7.012, 1.673, 16.307], [5.426, 6.7, 21.735], [5.111, 8.449, 23.554], [8.768, 0.706, 14.372], [2.699, 10.199, 21.55], [5.277, 4.986, 18.361], [4.123, 3.191, 18.053], [7.718, 10.218, 15.698], [4.471, 10.376, 18.888], [7.917, 8.448, 23.494], [1.383, 10.177, 17.718], [9.149, 8.388, 18.815], [1.294, 8.452, 22.034], [6.768, 8.466, 19.892], [2.666, 1.449, 23.504], [2.596, 10.036, 19.497], [1.422, 8.451, 19.984], [3.962, 6.699, 23.13], [8.43, 8.39, 15.855], [6.546, 4.95, 22.028], [0.824, 1.934, 15.742], [10.357, 8.452, 23.558], [5.113, 4.95, 23.555], [2.669, 8.452, 23.506], [3.53, 1.064, 16.782], [3.857, 5.006, 19.792], [9.205, 10.199, 23.125], [2.702, 6.703, 21.549], [0.175, 3.201, 21.736], [5.421, 10.201, 21.738], [9.172, 5.029, 19.084], [9.207, 3.2, 23.126], [3.359, 6.33, 15.985], [8.156, 10.175, 19.169], [5.108, 1.45, 23.557], [2.601, 3.344, 19.465], [7.915, 1.452, 23.49], [10.356, 1.45, 23.554], [0.256, 5.026, 17.583], [9.698, 6.092, 16.358], [7.918, 4.952, 23.503], [6.803, 1.551, 19.738], [6.538, 1.451, 22.025], [7.949, 3.208, 21.542], [5.241, 8.52, 18.306], [0.178, 6.702, 21.741], [10.36, 4.948, 23.556], [9.196, 10.523, 17.127], [1.292, 1.451, 22.032], [9.207, 6.698, 23.128], [9.162, 3.113, 17.114], [1.382, 4.932, 19.899], [6.541, 8.451, 22.024], [6.733, 6.728, 17.899], [2.525, 6.72, 19.452], [6.76, 9.982, 17.705], [1.868, 1.44, 19.945], [2.7, 3.197, 21.551], [0.202, 1.36, 17.55], [5.423, 3.201, 21.737], [8.178, 3.164, 19.43], [0.946, 6.753, 18.129], [5.402, 1.391, 17.832], [1.185, 3.124, 18.02], [7.642, 6.458, 15.908], [0.556, 0.766, 13.956], [0.944, 9.598, 15.096], [3.271, 0.533, 14.231], [2.047, 4.893, 16.368], [6.814, 3.566, 17.841], [3.848, 5.772, 14.162], [8.079, 6.754, 19.456], [7.342, 4.216, 15.29], [6.377, 6.664, 14.128], [2.783, 2.821, 15.935], [3.846, 8.275, 19.707], [10.524, 8.316, 16.801], [5.123, 5.168, 16.304], [7.738, 0.254, 12.534], [4.056, 6.647, 17.95], [2.872, 9.862, 15.922], [4.587, 8.846, 16.38], [2.231, 7.88, 16.348]]}, "run_times": ["melt and quench of 2 cells with the learned potential PET-MAD, 64 runs (165 atoms): 3,863 to 7,156 s each on 4 vCPUs (AMD EPYC).", "r²SCAN relaxation, 128 runs (165 atoms): 141 to 1,082 s each on 16 vCPUs (AMD EPYC, Intel Xeon).", "HSE06 single point, 4 runs (165 atoms): 471 to 678 s each on 16 vCPUs (AMD EPYC)."]}